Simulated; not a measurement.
{"step": "SiHN(CH3)2* → SiN(CH3)2* + H*", "face": "ScSi(010)", "about": "Part of a network of reactions for the thermal atomic layer deposition of ScSi on itself. The slab was cut from the crystal at rev-vdW-DF2's lattice (a = 3.975, b = 9.870, c = 3.658 Å), and is 7.6 Å thick, with its lowest 50% of atoms held and Sc and Si outermost. In rev-vdW-DF2 it had the lowest surface energy of 26 endings of 9 low-index faces that aren't polar, each in its smallest cell, at chemical potentials midway between those of the film's equilibria with its two neighbouring solids. In rev-vdW-DF2's tests of this slab with Cl, CO and an adatom, a finer k-mesh than the energies' moved an energy of adsorption by up to 0.01 eV (0.6%), a wider cell (where the site was the same) by 0.007 eV (0.3%), and more held layers by 0.02 eV (1.1%), where the percentages are of those energies' mean size. Its low work function can bring the program's warning of density in the vacuum, but 7.5 Å more vacuum moved the energies of HN(CH₃)₂, CH₃ and Br by at most 0.001 eV (0.1% of their binding).", "method": "Plane-wave PAW DFT in our DFT code. rev-vdW-DF2 made the structures and vibrations, from starts that learned potentials proposed, and r²SCAN+rVV10, optB88-vdW and RPBE are single points on those structures. optB88-vdW is close kin to rev-vdW-DF2, so their agreement shows little, and RPBE has no dispersion, so it binds large fragments too weakly. A star marks what is adsorbed. Each fragment is alone in its cell on a clean face, where a film that grows is crowded and rough. Energies are electronic, with no zero-point energy unless they say so. The slab is Sc32Si32, with its lowest 32 atoms held, in a cell of 1.16 nm² by 25 Å, with a dipole correction. Its k-mesh is 2×2 shifted for structures and 3×3 for energies, which are extrapolated from a Gaussian smearing of 0.2 eV. Each energy had a search for lower electronic states. rev-vdW-DF2's also tested for a magnet, and the other methods have spin only where it found one. Wavenumbers are with the slab held still, so by the reduced mass the stretch of a bond to one of its atoms is too low, by up to about half where that atom is much the lighter. Reactants and products are each at their lowest found, and apart, from runs that aren't among those timed here. Atoms count as bonded within 1.22 times the sum of their covalent radii plus 0.1 Å, and hollows of different stacking aren't told apart.", "search": "The learned potential PET-MAD began 18 scans and 40 guesses with the bonds half made, and refined the lowest, which it also tried at 24 other places. Another learned potential climbed from 32 copies of the lowest tops. DFT tried 4 of the lowest paths, and a lower one may exist. Moves between sites and conformers are taken to be faster than the step. One calculator jumped between all these structures, which is the likely cause of any warning on its trajectory's energy.", "known_errors": ["Against 15 barriers of small molecules on Ru, Rh, Ir and NiAl, derived from measurements (three are those of functionals that match molecular beams, one of them RPBE), the mean absolute error was 0.41 eV (46% of the mean size) in rev-vdW-DF2, 0.50 (55%) in r²SCAN+rVV10, 0.35 (39%) in optB88-vdW and 0.16 (18%) in RPBE. On average rev-vdW-DF2 put the 7 from the gas 0.56 eV (77%) too low, the 5 splittings on the surface 0.29 eV (31%) too low and the 3 recombinations 0.28 eV (22%) too high. In rev-vdW-DF2, 29 differences between them of over 0.2 eV (0.87 on average) were 58% off, and 86% had the right sign. So rev-vdW-DF2 missed our pass mark (0.2 eV and 25%, with differences under 50% off and 85% right in sign). RPBE met it. Trends between faces are barely tested. No measured case had a halogen, a precursor or a large ligand, or was on Mo or a silicide.", "A random 162 steps were searched again on PET-MAD alone, about three times as hard and from another seed. In rev-vdW-DF2 its top was over 0.1 eV lower (about 14% of a typical barrier) in 24, and that much higher in 11. Only 10 of the lower ones were converged saddles that lead to the products, and those were at most 0.5 eV lower.", "As a test of the program alone, VASP made r²SCAN+rVV10 single points on the same structures for 1099 steps of smaller fragments without spin. Its barriers differed from our DFT code's by a mean 0.004 eV (0.6% of their mean size), and by at most 0.03."], "outcome": "The top is a saddle that was converged on DFT's forces, with a negative curvature along its mode. DFT relaxations from its two sides gave the structures before and after it. Those could stop at 0.05 eV/Å, so either may be a shelf and no true minimum.", "top_above_the_reactants_eV": {"rev-vdW-DF2": 0.4, "r²SCAN+rVV10": 0.49, "optB88-vdW": 0.41, "RPBE": 0.44, "range": "0.09 eV, 21% of their mean size (0.09 eV without RPBE)"}, "reaction_energy_eV": {"rev-vdW-DF2": -0.15, "r²SCAN+rVV10": -0.17, "optB88-vdW": -0.17, "RPBE": -0.21, "range": "0.06 eV, 34% of their mean size (0.02 eV without RPBE)", "signs": "agree"}, "rates": {"about": "By transition-state theory, at kT/h over the highest in free energy of the top and the two sides, with no tunnelling, diffusion or count of equivalent paths. Where two fragments meet, a constant is per site, and is to be multiplied by both coverages. The adsorbate's atoms vibrate harmonically on a rigid slab, with imaginary modes and those under 50 cm⁻¹ raised to that, which understates the entropy of what is loosely bound.", "°C": [200, 300, 400], "forward": {"rev-vdW-DF2_zero_point_change_to_the_top_eV": -0.09, "rev-vdW-DF2_prefactor_over_the_top_at_300_°C_per_s": "7.9e+12", "log10_rate_constant_per_s": {"rev-vdW-DF2": [9.5, 10.1, 10.6], "r²SCAN+rVV10": [8.6, 9.4, 10.0], "optB88-vdW": [9.5, 10.1, 10.6], "RPBE": [9.1, 9.9, 10.4], "range": [0.9, 0.7, 0.6], "range_without_RPBE": [0.9, 0.7, 0.6]}}, "backward": {"rev-vdW-DF2_zero_point_change_to_the_top_eV": -0.04, "rev-vdW-DF2_prefactor_over_the_top_at_300_°C_per_s": "5.1e+12", "log10_rate_constant_per_s": {"rev-vdW-DF2": [7.2, 8.2, 8.9], "r²SCAN+rVV10": [6.1, 7.3, 8.1], "optB88-vdW": [6.9, 7.9, 8.7], "RPBE": [6.2, 7.4, 8.2], "range": [1.1, 0.9, 0.8], "range_without_RPBE": [1.1, 0.9, 0.8]}}}, "in_rev-vdW-DF2": {"apart": {"SiHN(CH3)2*": "N to 1 Sc; Si to 3 Sc and 1 Si; H to 1 Sc", "SiN(CH3)2*": "N to 1 Sc; Si to 4 Sc and 1 Si", "H*": "H to 2 Sc"}, "along_the_path": {"before": {"eV_against_the_top_on_the_structures_mesh": -0.23, "parting_Si10–H11_Å": 1.58, "bonded": "N to 1 Sc; Si to 3 Sc and 1 Si"}, "top": {"eV_against_the_top_on_the_structures_mesh": 0.0, "parting_Si10–H11_Å": 2.38, "bonded": "N to 1 Sc; Si to 3 Sc and 1 Si; H to 2 Sc"}, "after": {"eV_against_the_top_on_the_structures_mesh": 0.0, "parting_Si10–H11_Å": 2.6, "bonded": "N to 1 Sc; Si to 3 Sc and 1 Si; H to 2 Sc"}}, "at_the_top": {"bonds_to_the_slab_Å": {"N5–Sc(s)": [2.35], "Si10–Si(s)": [2.4], "Si10–Sc(s)": [2.64, 2.93, 3.03], "H11–Sc(s)": [2.07, 2.08]}, "own_bonds_Å": {"C1–N5": 1.48, "N5–C6": 1.47, "N5–Si10": 1.89}, "bader_charge_e": -1.2, "bader_charges_e": {"C1": 0.28, "N5": -1.38, "C6": 0.34, "Si10": 0.19}, "work_function_eV": {"clean": 2.93, "with_it": 3.02}, "d_band_centre_of_the_bonded_atoms_when_clean_eV": 1.38, "largest_move_of_a_slab_atom_Å": 0.31, "wavenumbers_cm-1": "88i 82 99 120 164 180 200 233 245 307 351 401 522 831 885 970 1009 1065 1099 1123 1190 1377 1382 1407 1423 1431 1447 2875 2878 2939 2942 2958 2982", "structure_Å": "C1 0.00 0.00 3.25; H2 -0.38 -1.01 3.49; H3 0.11 0.57 4.19; H4 1.00 -0.09 2.79; N5 -0.93 0.67 2.30; C6 -2.24 0.77 2.95; H7 -2.20 1.40 3.85; H8 -2.99 1.20 2.26; H9 -2.61 -0.23 3.22; Si10 -0.13 2.24 1.63; H11 -2.16 3.46 1.38; Sc(s) -0.49 -0.29 0.19; Si(s) -0.69 2.23 -0.70; Sc(s) -1.04 4.76 0.21; Sc(s) 1.96 2.29 0.03; Sc(s) -3.31 2.36 0.06"}}, "run_times": ["a search for a fragment's poses with the learned potential PET-MAD (75 atoms): 431 s on 16 vCPUs (AMD EPYC).", "a search for a step's saddles with the learned potential PET-MAD (75 atoms): 635 s on 16 vCPUs (Intel Xeon).", "rev-vdW-DF2 search for a saddle and its ends in our DFT code, with the learned potential PET-MAD choosing the steps (75 atoms): 902 s on 16 vCPUs (AMD EPYC).", "rev-vdW-DF2 relaxation of a slab in our DFT code (64 atoms): 66 s on 16 vCPUs (Intel Xeon).", "rev-vdW-DF2 single point on a slab in our DFT code, with a search for lower electronic states, 3 runs (64 to 75 atoms): 26 to 242 s each on 16 vCPUs (AMD EPYC, Intel Xeon).", "r²SCAN+rVV10 single point on a slab in our DFT code, with a search for lower electronic states, 2 runs (64 to 75 atoms): 99 to 158 s each on 16 vCPUs (AMD EPYC, Intel Xeon).", "optB88-vdW single point on a slab in our DFT code, with a search for lower electronic states, 2 runs (64 to 75 atoms): 34 to 112 s each on 16 vCPUs (AMD EPYC, Intel Xeon).", "RPBE single point on a slab in our DFT code, with a search for lower electronic states, 2 runs (64 to 75 atoms): 48 to 51 s each on 16 vCPUs (Intel Xeon).", "searches for saddles and their ends with a learned potential, and not DFT (75 atoms): 20 s on one shared H100.", "rev-vdW-DF2 force constants of an adsorbate by finite differences in our DFT code, 2 runs (75 atoms): 371 to 466 s each on 16 vCPUs (AMD EPYC)."]}